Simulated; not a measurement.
{"formula": "Rb2AuF6", "space_group": "C2/m", "property": "Mössbauer parameters", "of": {"nucleus": "197Au"}, "method": {"name": "r²SCAN", "program": "dft", "known_error": "Those of linear gold(I) were 11 to 38% too small, and those of square-planar gold(III) up to 1.9 mm/s off, most of all where the measured one is near zero. These runs use the DFT code's usual PAW data, as the ground state did."}, "notes": ["The hyperfine field rests on the calculated magnetic order, leaves out its orbital and dipolar parts, which can be as large, and isn't given as a value. It has hardly been tested at this nucleus, and may be several times off.", "Spin–orbit coupling is left out, which can move the gradients at and beside Au. In our tests it moved some heavy elements' by next to nothing, and Bi's in Bi₂Se₃ by over half.", "The gradients are those of the magnetic state, whose order, uneven filling of the orbitals or slight distortion can give a site a gradient or an asymmetry that the structure's symmetry forbids.", "The remaining notes are on the crystal's structure and ground state.", "r²SCAN can choose the wrong magnetic order, or give one to a crystal that really has none."], "caution": "The crystal's structure or ground state is in some doubt; see the notes after the results.", "values": {"sites": {"Au": {"isomer_shift_mm_per_s": null, "quadrupole_splitting_mm_per_s": -2.74, "Vzz_1e21_V_per_m2": -25.8, "asymmetry": 0.08, "Vzz_axis": "towards a neighbouring F", "contact_hyperfine_field_T": null}}}, "structure": {"cell": {"a": 10.746, "b": 5.869, "c": 4.772, "beta": 89.87}, "sites": [["Rb", "4i", 0.3278, 0, 0.7151], ["Au", "2a", 0, 0, 0], ["F", "4i", 0.1755, 0, 0.2217], ["F", "8j", 0.0735, 0.2396, 0.7728]], "relaxed_in": "r²SCAN", "starting_structure": "a calculated one from the Alexandria database"}, "ground_state": {"method": "r²SCAN", "program": "dft", "energy_above_hull_meV_per_atom": 0, "magnetic_order": "antiferromagnetic"}, "notes_on_the_results": {"notes": ["The parameters are for atoms at rest. Velocities are for the γ ray of 77.3 keV. The splitting has the sign of eQVzz, for the ground level's tabulated quadrupole moment Q of +547 mb (Stone, IAEA, INDC(NDS)-0833, 2021).", "At Au the isomer shift comes out as −1.22 mm/s.", "At Au the calculation gives a contact hyperfine field of size 41.1 T.", "By Löwdin's projections in the DFT code, Au's d orbitals hold 8.54 electrons, and dxy + dx²−y² − (dxz + dyz)/2 − dz² is −0.49, with z along the axis of Vzz. These counts move charge from anions to cations, so they compare only between sites with like neighbours, and to about 0.03 electron. A positive imbalance makes Vzz more positive, but uneven p orbitals, which aren't counted, often outweigh it.", "The isomer shift is against a source in Pt, from the density at the nucleus by a straight line that is fitted to the measured shifts of 12 sites. It misses those by nearly a fifth of their range, so the shift isn't given as a value.", "The remaining notes are on the crystal's structure and ground state.", "Without a U, the gap in r²SCAN of a compound with moments on an open d shell can be several times too narrow."]}, "run_times": {"this_property": ["r²SCAN single point with electric field gradients (18 atoms, 128 k-points, spin-polarised): 47 s on 4 vCPUs (Intel Xeon).", "r²SCAN single point (18 atoms, 128 k-points, spin-polarised): 35 s on 16 vCPUs (Intel Xeon).", "Together these used 12 vCPU-minutes."]}}